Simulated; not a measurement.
{"formula": "Li4MgN3H3", "space_group": "Imm2", "property": "effective masses", "method": {"name": "r²SCAN without spin–orbit coupling or phonons, as the bare bands' conductivity masses, averaged over each edge's carriers at 300 K", "program": "The DFT code and BoltzTraP2 26.3.1", "known_error": "In our tests against HSE06 with spin–orbit coupling, r²SCAN's mean masses were 8% off for the electrons of 12 semiconductors and 13% off for the holes of nine, which were mostly too light."}, "notes": ["A carrier's mass is the harmonic mean over directions.", "The distance to the next band is the least at one k-point, among the states within 0.1 eV of the edge.", "The remaining notes are on the crystal's structure and ground state.", "The gap in r²SCAN is typically 20 to 30% too narrow, by our tests."], "values": {"electron_mass_mₑ": 0.46, "electron_masses_by_direction_mₑ": {"along a": 0.38, "along b": 0.52, "along c": 0.54}, "electron_density_of_states_mass_mₑ": 0.46, "effective_density_of_conduction_states_at_300_K_per_cm3": 7.9e+18, "conduction_bottom_at": "Γ", "distance_to_the_next_conduction_band_eV": 1.56, "hole_mass_mₑ": 1.0, "hole_masses_by_direction_mₑ": {"along a": 0.48, "along c": 1.4, "along b": 7.6}, "hole_density_of_states_mass_mₑ": 1.7, "effective_density_of_valence_states_at_300_K_per_cm3": 5.5e+19, "valence_top_at": "Γ", "distance_to_the_next_valence_band_eV": 0.25}, "structure": {"cell": {"a": 3.647, "b": 10.578, "c": 4.727}, "sites": [["Li", "4d", 0, 0.3203, -0.0026], ["Li", "4d", 0, 0.3268, 0.5], ["Mg", "2a", 0, 0, 0.0256], ["N", "2b", 0, 0.5, 0.7309], ["N", "4d", 0, 0.1668, 0.7633], ["H", "2b", 0, 0.5, 0.9469], ["H", "4d", 0, 0.1061, 0.5934]], "relaxed_in": "r²SCAN", "starting_structure": "a calculated one from the Materials Project"}, "ground_state": {"method": "r²SCAN", "program": "dft", "energy_above_hull_meV_per_atom": 0, "magnetic_order": "none"}, "run_times": {"this_property": ["r²SCAN single point with band energies, 3 runs (11 atoms, 120 k-points): from 4 s (bands at 21 k-points) to 19 s (bands at 156 k-points) on 4 vCPUs, summing to 36 s.", "r²SCAN single point with band energies, 3 runs (11 atoms, 120 k-points): from 3 s (bands at 244 k-points) to 7 s (bands at 320 k-points) on 16 vCPUs, summing to 14 s.", "BoltzTraP2, band interpolation and Boltzmann transport (11 atoms, 3 bands, 503 irreducible k-points): 40 s on 4 vCPUs (AMD EPYC).", "Together these used 8.8 vCPU-minutes."]}}